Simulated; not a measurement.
{"formula": "Ba2GdPuO6", "space_group": "Fm-3m", "property": "magnetic ground state among collinear orders", "method": {"name": "r²SCAN", "program": "dft", "known_error": "On compounds of Ce, Yb and the actinides in our tests, it told rightly whether a magnet has a net moment or is an antiferromagnet in 29 of 41, and gave moments to 30 of 43 that have no magnetic order."}, "notes": ["The moments are spins alone, and a site's is that within a sphere whose radius is about 0.4 of its atom's shortest bond.", "A partly filled 5f shell has several states in r²SCAN, and a calculation can end in one that is up to 0.1 eV per atom above the lowest, with another gap and another ranking of the magnetic orders.", "The moments on plutonium are the spins alone, without the orbital moment, which opposes the spin and is usually as large or larger. The real moments on plutonium, and their order, may be quite different, or they may vanish.", "r²SCAN puts the filled 5f levels of plutonium too high and the empty ones too low, so the real gap may be much wider than r²SCAN's, as it was by 1.5 to 2 eV in our tests of three dioxides."], "caution": "Some of these results are doubtful; see the notes after them.", "structure": {"cell": {"a": 8.76}, "sites": [["Ba", "8c", 0.25, 0.25, 0.25], ["Gd", "4a", 0, 0, 0], ["Pu", "4b", 0.5, 0.5, 0.5], ["O", "24e", 0.2574, 0, 0]], "relaxed_in": "r²SCAN", "starting_structure": "a guess, made by putting other elements into another crystal's structure, and relaxing or resizing it with learned potentials"}, "values": {"magnetic_order": "antiferromagnetic", "kind_of_order_is_decided_in_this_method": null, "net_moment_μB_per_formula_unit": 0.0, "site_moments_μB": {"Gd": [6.82, -6.82], "Pu": [2.71, -2.71]}, "list_of_orders": [{"order": "the ground state's order (spins opposed in half of the Pu–Pu pairs at 6.19 Å and half of the Gd–Pu pairs at 4.38 Å)", "energy_meV_per_magnetic_atom": -1.5}, {"order": "spins opposed in 2/3 of the Pu–Pu pairs at 6.19 Å and 1/3 of the Gd–Pu pairs at 4.38 Å", "energy_meV_per_magnetic_atom": -0.6}, {"order": "spins opposed in 2/3 of the Pu–Pu pairs at 6.19 Å and 2/3 of the Gd–Pu pairs at 4.38 Å", "energy_meV_per_magnetic_atom": -0.5}, {"order": "parallel spins", "energy_meV_per_magnetic_atom": 0}, {"order": "Gd opposed to Pu (spins opposed in none of the Pu–Pu pairs at 6.19 Å and all of the Gd–Pu pairs at 4.38 Å)", "energy_meV_per_magnetic_atom": 0.3}]}, "ground_state": {"method": "r²SCAN", "program": "dft", "energy_above_hull_meV_per_atom": null}, "notes_on_the_results": {"notes": ["By their coarse meshes of k-points, the list's energies can be several meV off.", "Pu spins are opposed in half of the Pu–Pu pairs at 6.19 Å and in all at 8.76 Å. Gd spins are opposed in half of the Gd–Gd pairs at 6.19 Å and in all at 8.76 Å. The spins form (111) layers 2.5 Å apart, two up and two down.", "This is the lowest state found from five collinear starts. The list's distances and energies, per Gd or Pu atom, are from rougher runs with fewer k-points, on the structure relaxed from parallel spins. With the two compared states relaxed and with the full k-points, this state lies 1.5 meV per Gd or Pu atom below parallel spins.", "The last search of the magnetic orders tried none in which only some of the spins reverse from cell to cell, and such an order may be as low.", "The f electrons can settle in several states here, and a plain start needn't reach the lowest. So after a first relaxation and search of the magnetic orders, the DFT code searched for it, on coarse settings and with no symmetry imposed. The r²SCAN structure and order were then found again, starting from that search's orbitals. A lower state may still exist, as in a larger cell. The starts and orders that this record tells of are the second search's. Each search of the orbitals was also tried with a negligible U, of 10⁻⁶ eV, which can change where it ends. The crystal isn't compared with competing phases, since their orbitals weren't searched in that way. The ground state wasn't run with spin–orbit coupling, since such a run can't be started from chosen orbitals here."]}}